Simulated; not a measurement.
{"series": "Ti(C2H4)CpCl2* (Cp is cyclopentadienyl, C5H5), on the clean faces of conductors", "what_changes": "the face", "about": "These values are gathered from the members' own records, and the series may have further members that aren't given here. A pair of members is compared in the methods that have both. The methods disagree on it if two put it in opposite orders, each by more than any stated margin, and it's otherwise too close to tell if one is within that margin. Signs are counted likewise. A percentage is null where the mean size is within the margin. Agreement between methods doesn't show that they're right.", "quantities": [{"quantity": "the energy of Ti(solid) + 7 CH4(g) + 2 HCl(g) → Ti(C2H4)CpCl2* + 10.5 H2(g), in eV", "methods_and_checks": ["Plane-wave PAW DFT. rev-vdW-DF2 made the structures and vibrations, from starts that learned potentials proposed, and r²SCAN+rVV10, optB88-vdW and RPBE are single points on those structures. optB88-vdW is close kin to rev-vdW-DF2, so their agreement shows little, and RPBE has no dispersion, so it binds large fragments too weakly. A star marks what is adsorbed. Each fragment is alone in its cell on a clean face, where a film that grows is crowded and rough. Energies are electronic, with no zero-point energy unless they say so. Against 9 binding energies of H, O and small molecules on Ru, Rh and Ir, derived from measurements, the mean absolute error was 0.33 eV (29% of the mean size) in rev-vdW-DF2, 0.49 (43%) in r²SCAN+rVV10, 0.33 (29%) in optB88-vdW and 0.29 (25%) in RPBE. In rev-vdW-DF2, all of them were too strong. RPBE's error is mostly that of NH₃ and two alkanes, which it binds too weakly or not at all. In rev-vdW-DF2, 7 differences between them of over 0.2 eV (0.61 on average) were 25% off, and 100% had the right sign. So rev-vdW-DF2 missed our pass mark (0.2 eV and 25%, with differences under 50% off and 85% right in sign). Trends between faces are barely tested. No measured case had a halogen, a precursor or a large ligand, or was on Mo or a compound. In all 26 whole reactions that were checked against tabulated enthalpies (of metal halides, carbonyls and RuO₄), all four methods put the way from the gaseous precursor to the film too far uphill, by a mean 1.6 to 1.9 eV a molecule (47% to 57% of the mean size). Their spread doesn't show this error, and how it's shared among the steps is unknown."], "members": [{"member": "Al₃Ti(110)", "note": "In DFT 2 of its 5 starts didn't stay whole, and the lowest of those became Ti(C2H4)Cl2* + (Cp)*, so this minimum may be a high and short-lived one, whose energy is no guide to how strongly the face binds it.", "rev-vdW-DF2": 3.22, "r²SCAN+rVV10": 3.9, "optB88-vdW": 2.96, "RPBE": 6.07}, {"member": "γ-TiAl(110)", "rev-vdW-DF2": 3.28, "r²SCAN+rVV10": 3.88, "optB88-vdW": 3.01, "RPBE": 5.94}], "agreement": {"margin": 0.05, "all methods but RPBE": {"on_each_member's_sign": {"agree": 2, "disagree": 0}, "on_each_pair's_order": {"agree": 0, "disagree": 0, "too_close_to_tell": 1}}, "all methods": {"on_each_member's_sign": {"agree": 2, "disagree": 0}, "on_each_pair's_order": {"agree": 0, "disagree": 1}}, "r²SCAN+rVV10 against rev-vdW-DF2": {"on_each_member's_sign": {"agree": 2, "disagree": 0}, "on_each_pair's_order": {"agree": 0, "disagree": 0, "too_close_to_tell": 1}, "mean_difference": 0.64, "mean_absolute_difference_as_percent_of_the_mean_size": 19.7, "mean_absolute_difference_in_changes_between_members_as_percent_of_their_mean_size": 133.3}, "optB88-vdW against rev-vdW-DF2": {"on_each_member's_sign": {"agree": 2, "disagree": 0}, "on_each_pair's_order": {"agree": 0, "disagree": 0, "too_close_to_tell": 1}, "mean_difference": -0.265, "mean_absolute_difference_as_percent_of_the_mean_size": 8.2, "mean_absolute_difference_in_changes_between_members_as_percent_of_their_mean_size": 16.7}, "RPBE against rev-vdW-DF2": {"on_each_member's_sign": {"agree": 2, "disagree": 0}, "on_each_pair's_order": {"agree": 0, "disagree": 1}, "mean_difference": 2.76, "mean_absolute_difference_as_percent_of_the_mean_size": 84.8, "mean_absolute_difference_in_changes_between_members_as_percent_of_their_mean_size": 316.7}}}]}